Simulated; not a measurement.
{"formula": "AgAu6Al2", "space_group": "Amm2", "property": "plasma frequency and Fermi velocity", "method": {"name": "r²SCAN", "program": "The DFT code and BoltzTraP2 26.3.1", "known_error": "In our tests on 28 metals, its plasma frequencies missed the measured ones by 13% in the median and were mostly too high, most of all in the magnets Fe and FeSn, at 1.7 and 2.6 times the measured."}, "notes": ["BoltzTraP2 interpolated the bands from 531 irreducible k-points. The sums over the Fermi surface are at 300 K, without spin–orbit coupling. The plasma frequency is Drude's, unscreened. All electrons are taken to have one mean free path λ, which isn't calculated. Correlations that make electrons heavier are left out."], "structure": {"cell": {"a": 4.226, "b": 11.646, "c": 6.686}, "sites": [["Ag", "2a", 0, 0, 0], ["Au", "2a", 0, 0, 0.4366], ["Au", "2b", 0.5, 0, 0.7085], ["Au", "4d", 0, 0.2435, 0.2709], ["Au", "4e", 0.5, 0.1623, 0.0151], ["Al", "4e", 0.5, 0.1313, 0.3962]], "relaxed_in": "r²SCAN", "starting_structure": "a calculated one from the Alexandria database"}, "values": {"plasma_frequency_eV": 5.47, "rms_fermi_velocity_1e5_m_per_s": 9.6, "resistivity_times_mean_free_path_1e-16_ohm_m2": 16.5, "lowest_plasma_frequency_eV": 5.28, "highest_plasma_frequency_eV": 5.77, "resistivity_times_mean_free_path_along_best_axis_1e-16_ohm_m2": 15.4, "resistivity_times_mean_free_path_along_worst_axis_1e-16_ohm_m2": 17.1}, "ground_state": {"method": "r²SCAN", "program": "dft", "energy_above_hull_meV_per_atom": 86, "magnetic_order": "none"}, "notes_on_the_results": {"notes": ["The plasma frequency is 5.77 eV along a, 5.35 along c and 5.28 along b, with a root mean square of 5.47. On their own k-mesh, these sums have 0.23 states per eV and atom at the Fermi level.", "The resistivity times λ is 15.4 × 10⁻¹⁶ Ω m² along a, 17.1 along c and 17.1 along b, with a harmonic mean of 16.5."]}, "run_times": {"this_property": ["r²SCAN single point with band energies (9 atoms, 288 k-points, bands at 96 k-points): 67 s on 4 vCPUs (Intel Xeon).", "r²SCAN single point with band energies, 4 runs (9 atoms, 288 k-points): from 16 s (bands at 531 k-points) to 46 s (bands at 320 k-points) on 16 vCPUs, summing to 2.1 min.", "BoltzTraP2, band interpolation and Boltzmann transport, 3 runs (9 atoms, 5 bands): from 11 s (217 irreducible k-points) to 14 s (531 irreducible k-points) on 4 vCPUs (AMD EPYC), summing to 37 s.", "Together these used 41 vCPU-minutes."]}}